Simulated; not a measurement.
{"material": "amorphous As₂₈Ga₁₂Ge₁₁Se₄₉", "family": "selector and phase-change alloys", "design": {"base": "Se", "second": "Ge", "second_percent": 11, "third": "As", "third_percent": 28, "fourth": "Ga", "fourth_percent": 12}, "nominal_atomic_percent": {"As": 28.0, "Ga": 12.0, "Ge": 11.0, "Se": 49.0}, "method": "One cell of this glass, which learned potentials quenched from the melt and DFT then relaxed. One cell's values scatter about the glass's. The melts were cooled under a load, which was chosen to bring six trial glasses near their measured densities. So fast a quench leaves more disorder than a real glass has, and the composition may really crystallise or unmix. VASP then calculated the cells in r²SCAN+rVV10 at one k-point, without spin. A cell counts as relaxed if no force is over 0.15 eV/Å. A learned potential proposes how the ions follow a strain or a field, and directions in which it slides are pinned. That can leave one cell's modulus a fifth too high. The moduli are Voigt's averages, an upper bound. Neighbours are counted within 0.4 Å of the sum of their covalent radii but not across four-membered rings, and their means are over the atoms. The mean bond length averages each kind of bond's median. The formation energy is from the elements' crystals and molecules, whose runs had their own cutoff and k-meshes, with no correction. The electrons' responses are plain r²SCAN's. The spectrum is of independent electrons on a finer mesh, with the empty bands raised by HSE06's shift. Tauc's line is fitted where α is 100,000 to 400,000 per cm. The index is at 1550 nm, from that spectrum alone. The index leaves out the defects' absorption, below the Tauc gap or under 0.25 eV in r²SCAN. A nearly gapless cell's index can be a fifth from the others'.", "check_against_measurements": {"summary": "Against measurements on chalcogenide films and glasses, this method's mean error, and its root-mean-square error in a change, were: density 3% low and 4% (32 cases, and 1 with no value); Young's modulus 14% low and 20% (32 cases); index 7% high and 11% (18 cases); dielectric constant κ 4% high and 24% (8 cases, and 2 with no value); Tauc gap 22% low and 29% (27 cases). Over amorphous materials of all sorts, they were 1% high and 2% for 50 bond lengths, and 1% high and 13% for 53 coordination numbers. Between like materials the Tauc gap did no better than predicting no change. There were too few cases to judge dielectric constant κ. No formation energy or thermal conductivity was compared.", "properties": {"density": {"bar": "met", "least_change_taken_as_resolved": "10%"}, "Young's modulus": {"bar": "missed, with an error in a change of 20%, against a bar of 13% and 44% for predicting no change", "least_change_taken_as_resolved": "22%"}, "refractive index": {"bar": "missed, with an error in a change of 11%, against a bar of 3.5% and 22% for predicting no change", "least_change_taken_as_resolved": "13%"}, "mean bond length": {"bar": "missed, with an error in a change of 2.7% among films, against a bar of 2% and 22% for predicting no change", "least_change_taken_as_resolved": "4%"}, "mean coordination number": {"bar": "missed, with an error in a change of 13% (15% among films), against a bar of 10% and 69% for predicting no change", "least_change_taken_as_resolved": "17%"}}, "failed": {"Tauc gap, between like materials": "an error in a change of 29%, against a bar of 9% and 24% for predicting no change"}}, "atoms_in_the_cell": {"As": 28, "Ga": 12, "Ge": 11, "Se": 49}, "density_g_per_cm3": 4.703, "youngs_modulus_gpa": 30.862, "mean_coordination": 2.86, "mean_bond_length_angstrom": 2.444, "formation_energy_ev_per_atom": -0.214, "static_dielectric_constant": 13.557, "refractive_index": 3.035, "tauc_gap_ev": 1.317, "bulk_modulus_gpa": 21.224, "shear_modulus_gpa": 12.27, "electronic_dielectric_constant": 8.809, "hse06_gap_between_levels_at_gamma_ev": 0.993, "failures": [], "structure_from_the_learned_potential": {"cubic_cell_side_angstrom": 13.878, "positions_angstrom": {"As": [[6.721, 0.485, 12.287], [2.705, 2.783, 10.13], [1.223, 13.312, 11.164], [11.166, 10.798, 1.627], [8.063, 10.833, 13.223], [1.78, 0.832, 4.801], [4.258, 1.029, 5.072], [5.873, 5.027, 10.776], [4.723, 12.831, 3.69], [13.413, 4.148, 0.414], [1.024, 2.514, 6.454], [13.782, 3.374, 2.873], [5.156, 7.635, 13.03], [10.191, 9.58, 13.482], [10.783, 11.28, 10.208], [12.747, 11.873, 8.807], [5.435, 3.756, 12.843], [0.949, 6.945, 0.786], [4.544, 5.579, 0.427], [4.636, 13.513, 9.296], [11.288, 2.671, 5.29], [10.643, 13.518, 11.289], [12.728, 13.634, 0.108], [3.375, 0.675, 11.301], [2.373, 4.42, 5.54], [11.457, 11.271, 6.724], [1.493, 5.175, 12.978], [5.798, 12.324, 11.201]], "Ga": [[9.689, 4.562, 8.064], [13.847, 9.695, 8.779], [7.991, 5.837, 0.505], [7.447, 0.582, 1.934], [3.068, 7.704, 6.553], [3.14, 9.416, 2.311], [12.676, 4.626, 10.535], [5.519, 9.132, 4.164], [6.565, 6.818, 6.483], [10.195, 8.068, 7.457], [5.909, 4.012, 3.682], [2.148, 11.106, 5.299]], "Ge": [[10.325, 13.442, 6.765], [9.81, 3.073, 12.099], [11.607, 5.863, 0.023], [13.12, 6.612, 6.896], [2.486, 11.242, 10.727], [11.561, 9.437, 4.466], [2.029, 0.06, 1.558], [9.641, 0.864, 9.403], [13.648, 1.946, 13.185], [8.794, 13.125, 12.859], [7.723, 1.431, 5.221]], "Se": [[13.063, 2.293, 10.904], [6.169, 6.004, 2.173], [9.599, 10.419, 3.409], [5.048, 8.203, 7.73], [4.65, 11.197, 5.535], [5.587, 0.316, 0.477], [0.375, 5.266, 4.328], [11.546, 1.174, 7.996], [1.357, 9.211, 10.677], [1.596, 11.036, 3.026], [2.047, 2.035, 13.859], [7.53, 10.728, 10.835], [5.845, 4.553, 6.0], [7.509, 7.249, 12.554], [10.6, 5.458, 11.721], [7.893, 2.717, 3.042], [7.757, 3.517, 13.61], [10.954, 7.184, 5.338], [9.359, 10.273, 7.264], [4.058, 2.503, 3.154], [4.891, 3.366, 9.31], [1.003, 12.968, 6.245], [12.903, 7.782, 13.432], [11.393, 3.45, 3.015], [3.564, 7.616, 4.12], [0.954, 12.455, 13.452], [2.388, 8.682, 0.129], [5.428, 9.97, 1.948], [1.117, 9.232, 6.56], [12.599, 8.986, 2.348], [4.169, 11.188, 12.485], [7.148, 12.978, 3.848], [12.112, 4.494, 8.155], [2.107, 5.698, 7.534], [2.225, 1.362, 8.263], [7.542, 8.076, 4.734], [9.245, 3.847, 5.827], [9.617, 0.181, 0.984], [13.494, 0.195, 2.295], [8.664, 3.056, 9.82], [4.12, 6.646, 11.063], [3.588, 11.494, 8.677], [10.151, 0.559, 4.591], [0.632, 6.021, 10.919], [11.952, 10.688, 12.213], [12.147, 7.926, 8.963], [8.206, 13.565, 7.907], [8.459, 6.628, 8.384], [10.001, 6.332, 1.662]]}}, "structure_relaxed_by_dft": {"cubic_cell_side_angstrom": 13.898, "positions_angstrom": {"As": [[6.792, 0.406, 12.373], [2.696, 2.762, 10.149], [1.231, 13.314, 11.181], [11.269, 10.584, 1.511], [8.133, 10.76, 13.239], [1.756, 0.838, 4.796], [4.229, 1.031, 5.111], [5.844, 5.054, 10.823], [4.746, 12.86, 3.73], [13.309, 4.237, 0.371], [1.039, 2.549, 6.481], [13.768, 3.434, 2.793], [5.138, 7.65, 13.066], [10.259, 9.454, 13.279], [10.737, 11.358, 10.107], [12.75, 11.947, 8.773], [5.451, 3.756, 12.905], [0.817, 7.06, 0.718], [4.53, 5.597, 0.46], [4.682, 13.511, 9.396], [11.293, 2.68, 5.26], [10.665, 13.554, 11.289], [12.673, 13.697, 0.158], [3.375, 0.668, 11.377], [2.413, 4.408, 5.496], [11.595, 11.402, 6.596], [1.449, 5.169, 13.035], [5.804, 12.303, 11.276]], "Ga": [[9.686, 4.601, 8.091], [13.826, 9.747, 8.78], [8.005, 5.85, 0.552], [7.487, 0.551, 2.024], [3.107, 7.712, 6.593], [3.165, 9.418, 2.347], [12.661, 4.642, 10.536], [5.549, 9.125, 4.196], [6.611, 6.802, 6.517], [10.254, 8.077, 7.367], [5.954, 3.994, 3.698], [2.152, 11.116, 5.325]], "Ge": [[10.308, 13.48, 6.841], [9.837, 3.126, 12.129], [11.577, 6.026, 13.833], [13.097, 6.616, 6.944], [2.472, 11.221, 10.777], [11.715, 9.394, 4.541], [1.982, 0.06, 1.524], [9.617, 0.938, 9.453], [13.584, 1.999, 13.198], [8.873, 13.067, 12.928], [7.761, 1.587, 5.342]], "Se": [[12.967, 2.293, 10.909], [6.168, 6.005, 2.208], [9.753, 10.35, 3.328], [5.109, 8.236, 7.744], [4.657, 11.2, 5.56], [5.627, 0.37, 0.537], [0.316, 5.23, 4.347], [11.505, 1.278, 8.031], [1.346, 9.19, 10.668], [1.623, 11.062, 3.036], [1.967, 2.092, 13.88], [7.53, 10.71, 10.853], [5.908, 4.511, 6.036], [7.492, 7.247, 12.598], [10.58, 5.514, 11.681], [7.945, 2.737, 3.068], [7.766, 3.524, 13.683], [11.07, 6.991, 5.375], [9.493, 10.3, 7.046], [4.118, 2.481, 3.154], [4.896, 3.372, 9.368], [1.007, 12.992, 6.267], [12.941, 7.845, 13.169], [11.355, 3.489, 2.978], [3.583, 7.621, 4.149], [0.868, 12.486, 13.478], [2.441, 8.67, 0.152], [5.463, 9.95, 1.971], [1.143, 9.245, 6.585], [12.658, 8.822, 2.353], [4.142, 11.154, 12.548], [7.165, 13.021, 3.969], [12.102, 4.518, 8.167], [2.223, 5.654, 7.514], [2.243, 1.355, 8.258], [7.574, 8.038, 4.74], [9.263, 3.883, 5.834], [9.644, 0.126, 1.052], [13.493, 0.157, 2.358], [8.631, 3.12, 9.867], [4.016, 6.585, 11.159], [3.553, 11.549, 8.719], [10.092, 0.596, 4.642], [0.718, 5.887, 10.852], [11.948, 10.736, 12.073], [12.139, 7.974, 8.981], [8.161, 13.627, 7.994], [8.483, 6.685, 8.377], [10.026, 6.538, 1.611]]}}, "run_times": ["melt and quench on a learned NEP in LAMMPS, and an anneal on PET-MAD-S 1.6, 6 runs (100 atoms): 850 to 1,351 s each on 4 vCPUs (AMD EPYC, Intel Xeon).", "r²SCAN+rVV10 relaxation in VASP, 6 runs (100 atoms): 385 to 991 s each on 16 vCPUs (AMD EPYC, Intel Xeon).", "r²SCAN response to a field in VASP, with no result, 2 runs: 66 to 90 s each on 16 vCPUs (AMD EPYC, Intel Xeon).", "r²SCAN+rVV10 elastic constants in VASP, 6 runs (100 atoms): 727 to 1,283 s each on 16 vCPUs (AMD EPYC, Intel Xeon).", "HSE06 levels in VASP, 4 runs (100 atoms): 212 to 287 s each on 16 vCPUs (AMD EPYC).", "r²SCAN optical spectrum in VASP, 4 runs (100 atoms): 710 to 791 s each on 16 vCPUs (AMD EPYC, Intel Xeon).", "r²SCAN response to a field in VASP, 2 runs (100 atoms): 1,192 to 3,056 s each on 16 vCPUs (AMD EPYC, Intel Xeon).", "r²SCAN+rVV10 force constants in VASP, 2 runs (100 atoms): 380 to 541 s each on 16 vCPUs (AMD EPYC, Intel Xeon)."]}